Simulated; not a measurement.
{"formula": "PbV2O6", "space_group": "Pnma", "property": "refractive index and optical absorption", "method": {"name": "r²SCAN by independent particles, moved to HSE06's gap, without excitons, local fields, phonons or spin–orbit coupling", "program": "dft", "known_error": "In our tests on 54 crystals with direct gaps over 1.2 eV, it missed the refractive index measured below the gap by 3% on average, while Abbe numbers were about a quarter too high, and absorption near the edge was often only half the measured."}, "notes": ["If p, d or f levels of Pb form a band edge, spin–orbit coupling mixes them, which can brighten a weak or forbidden transition, though not one that parity forbids, and can shrink the spread between polarisations.", "The onsets share the error of HSE06's gap. In our tests on 25 oxides of early transition metals to which it gave 2 to 4 eV, HSE06 missed the measured gap, mostly an edge of absorption, by 0.4 eV on average, and was usually too wide.", "The remaining notes are on the crystal's structure and ground state.", "A real form can lie above another if it is made at high pressure or temperature. DFT can also misrank two forms, as r²SCAN puts rutile above anatase, and hcp Co above bcc.", "In our tests on thirteen oxides of pentavalent V, the gap in r²SCAN was from 13% narrower than the measured one to 30% wider, and more often wider."], "caution": "The crystal's structure or ground state is in some doubt; see the notes after the results.", "values": {"refractive_index_at_long_wavelengths": 2.38, "electronic_permittivity": 5.68, "refractive_index_at_589_nm": 2.51, "refractive_index_at_589_nm_by_polarisation": {"along a": 2.55, "along b": 2.39, "along c": 2.58}, "birefringence_at_long_wavelengths": 0.18, "birefringence_at_589_nm": 0.198, "abbe_number": 14, "onset_of_direct_absorption_at_1_per_μm_eV": 3.5, "onset_above_band_gap_eV": 0.13, "onset_of_direct_absorption_at_10_per_μm_eV": 3.6, "direct_absorption_at_589_nm_per_μm": 0, "efficiency_of_an_ideal_solar_cell_0.5_μm_thick_by_direct_absorption_percent": 1.3}, "structure": {"cell": {"a": 9.771, "b": 3.628, "c": 12.876}, "sites": [["Pb", "4c", 0.1319, 0.25, 0.1171], ["V", "4c", 0.0052, 0.25, 0.6318], ["V", "4c", 0.2396, 0.25, 0.4053], ["O", "4c", 0.0317, 0.25, 0.4041], ["O", "4c", 0.1726, 0.25, 0.6049], ["O", "4c", 0.2783, 0.25, 0.2842], ["O", "4c", 0.3113, 0.25, 0.928], ["O", "4c", 0.3904, 0.25, 0.4723], ["O", "4c", 0.4811, 0.25, 0.7419]], "relaxed_in": "r²SCAN", "starting_structure": "a calculated one from the Materials Project"}, "ground_state": {"method": "r²SCAN", "program": "dft", "energy_above_hull_meV_per_atom": 11, "magnetic_order": "none"}, "notes_on_the_results": {"notes": ["Every transition is moved up by 0.96 eV, which makes the least direct gap 3.46 eV, as in HSE06. The band gap in HSE06 is 3.37 eV, and without phonons nothing is absorbed between the two.", "The transition across r²SCAN's least direct gap, at Γ, is forbidden or nearly so: its Kane energy 2|p|²/m is under 0.01 eV. The first transition at that point whose mean Kane energy is 1 eV or more lies 1.24 eV higher.", "Some polarisation reaches 1 per μm at 3.48 eV, and at 3.57 eV all of them do, a spread of 0.10 eV. By axis, it is first reached at 3.51 eV along a, 3.57 eV along b and 3.48 eV along c.", "Up to 10 eV, the mean ε₂, smoothed by 0.1 eV, has peaks of 2.9 at 3.9 eV, 7.3 at 4.9 eV, 7.7 at 5.7 eV and 8.3 at 7.7 eV.", "Spin–orbit coupling, which is left out, narrows the band gap by 0.06 eV, but hardly changes the least direct one.", "The remaining notes are on the crystal's structure and ground state.", "Another structure of this formula, one from the Materials Project in space group C2/m, lies 7 meV per atom below the crystal."]}, "run_times": {"this_property": ["HSE06 single point with band energies (36 atoms, 24 k-points, bands at 5 k-points): 1.9 min on 16 vCPUs (Intel Xeon).", "r²SCAN single point with independent-particle optics (36 atoms, 48 k-points, 293 bands, k·p interpolation between the k-points): 5.3 min on 4 vCPUs (Intel Xeon).", "r²SCAN single point with independent-particle optics (36 atoms, 48 k-points, 1 k-point for the optics, 95 empty bands): 36 s on 16 vCPUs (Intel Xeon).", "Together these used 62 vCPU-minutes."]}}